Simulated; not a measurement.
{"what": "The passage of one Ru atom through graphene with a Stone–Wales defect.", "series": ["Metals through graphene with a Stone–Wales defect (the metal changes)", "Ru through openings in graphene (the opening changes)", "Ru through sheets with a Stone–Wales defect (the sheet changes)"], "method": "Plane-wave PAW DFT in our DFT code, with a smooth cutoff about 450 eV, Gaussian smearing of 0.05 eV, a dipole correction and a search for lower electronic states at each minimum and top. Structures, and every value that names no other method, are from r²SCAN+rVV10 on a shifted 2×2 k-mesh, at its own lattice constant. The values of HSE06+rVV10, rev-vdW-DF2, RPBE are single points at those structures, and not their own minima or saddles. HSE06's rVV10 has our DFT code's own fitted damping. RPBE has no dispersion. Each value under energies includes the change that r²SCAN+rVV10 gave on a shifted 4×4 k-mesh. The periodic cell is neutral, with one guest, and the sheet free-standing, with no substrate, metal film or field. Energies are static, with no zero-point or thermal terms, and with collinear spin and no spin–orbit coupling.", "search": "The learned potential PET-MAD-S 1.6 proposed the structures: it dropped the atom on up to ten spots of each face (or of one, where they're alike) and put it at 16 random places in the sheet, all within 2.5 Å of the defect's middle, and relaxed 14 ways through, of which 2 had their minima relaxed in DFT. The minima and tops given here were then relaxed in r²SCAN+rVV10, with every atom free and the cell fixed, the tops by a climbing elastic band. The atom was also dropped into the widest channel in r²SCAN+rVV10 itself. The path is the lowest over all those hops, which may be joined through copies by symmetry. Hops that looked far lower than the highest weren't climbed. No path was tried on which the atom stays behind in place of one of the sheet's, so a lower route may exist.", "lab_check": "The barriers are unchecked, as we found no measured one for a metal's passage through a known opening. Against related measurements, mostly on supported sheets or bulk crystals, r²SCAN+rVV10 missed two of our marks. Taking a top under the free atom's energy plus 0.3 eV as passable, it gave 4 of 5 reported outcomes (3 of them inferred with DFT's help), but not the only one that was blocked, Au at bilayer silica. For K on graphene it gave a binding 46% (0.46 eV) stronger, and a height just over 7% lower, than those on graphite, against marks of 25% and 7%. It met our marks on 6 bond lengths in graphene's holes (1.2% off on average; 4 are EXAFS fits of N-doped carbon powders) and on adatoms' sites and magnetism (5 of 6 right, but not Co's site).", "known_errors": "The search can miss a lower path or minimum. A second one, with other random starts and twice the effort, moved 5 of 58 random cases' barriers by over 0.1 eV: one down by 0.4 eV (53%), and four up by 8 to 14%. Another learned potential led DFT to a barrier over 0.1 eV lower in 2 of 27 (by 4 to 5%), and to such a deeper minimum in 1 of 28 (by 7% of its binding). Cells about twice as large moved 10 barriers by 0.05 eV on average (1.5% of their mean, but 45% of the smallest), and their binding energies by up to 7%, though the cases that depend most on the k-mesh weren't among them. In 4 cases VASP, on the same structures, differed by up to 0.02 eV in the barrier (at most 8%) and up to 0.13 eV in the binding energy (29% of that one).", "definitions": "A minimum counts if the guest has pulled none of the sheet's atoms from its place and lies within 3.3 Å of the defect's axis, or else only where no other was found. A landing is the lowest such one that an atom dropped from that side relaxed into, which can lie within the sheet, or at which the proposed paths stopped at over 0.5 Å from the middle on that side, if the way from there has the same top. A barrier is the path's top over that landing, so it leaves out the energy to get away again afterwards. The binding energy is the free atom's and the empty sheet's, less that of the deepest minimum that counts, which needn't lie on the path. A height is over the sheet's middle plane, as that lies about the atom. The solid metal is hcp Ru.", "empty_sheet": {"cell": "C72", "unstrained_lattice_constant_A": 2.455, "faces_are_alike": true, "widest_straight_channel_radius_to_the_nuclei_A": 1.5, "buckling_A": 1.22, "cell_moment_muB": {"r²SCAN+rVV10": 0.0, "HSE06+rVV10": 0.0, "rev-vdW-DF2": 0.0, "RPBE": 0.0}, "work_function_of_the_upper_face_eV": 4.31, "about": "This is the lowest form that was found from starts near the plain cut. One whose atoms have hopped to other sites could be lower.", "largest_move_as_the_opening_relaxed_A": 0.65}, "free_atom_moment_muB": {"r²SCAN+rVV10": 4.0, "HSE06+rVV10": 4.0, "rev-vdW-DF2": 4.0, "RPBE": 4.0}, "outcome": "In r²SCAN+rVV10 the cell's moment is 0 μB at the upper landing and 2 at the top, so the barrier assumes that the spin changes freely on the way. In its deepest minimum the guest has opened a bond of the sheet, and pushed one C 1.9 Å from its site. That minimum still counts, as each atom keeps at least half of its bonds.", "energies": {"barrier_from_above_eV": {"r²SCAN+rVV10": 2.94, "HSE06+rVV10": 3.12, "rev-vdW-DF2": 2.95, "RPBE": 2.93}, "binding_energy_eV": {"r²SCAN+rVV10": 2.38, "HSE06+rVV10": 1.72, "rev-vdW-DF2": 2.85, "RPBE": 1.87}, "top_over_the_free_atom_eV": {"r²SCAN+rVV10": 0.56, "HSE06+rVV10": 1.4, "rev-vdW-DF2": 0.1, "RPBE": 1.07}, "deepest_minimum_over_the_solid_metal_eV": {"r²SCAN+rVV10": 4.29}, "top_over_the_solid_metal_eV": {"r²SCAN+rVV10": 7.23}, "deepest_minimum_over_an_adatom_on_the_perfect_sheet_eV": {"r²SCAN+rVV10": -0.94, "HSE06+rVV10": -0.36, "rev-vdW-DF2": -1.02, "RPBE": -0.95}, "top_over_an_adatom_on_the_perfect_sheet_eV": {"r²SCAN+rVV10": 2.0, "HSE06+rVV10": 2.76, "rev-vdW-DF2": 1.93, "RPBE": 1.98}}, "agreement": {"barrier_from_above": "The 4 functionals span 0.19 eV (6% of r²SCAN+rVV10's value), and agree on the sign.", "binding_energy": "The 4 functionals span 1.13 eV (47% of r²SCAN+rVV10's value), and agree on the sign.", "top_over_the_free_atom": "The 4 functionals span 1.30 eV (232% of r²SCAN+rVV10's value), and agree on the sign."}, "rates": {"about": "log₁₀ of the passages a second of an atom at the upper landing, by Arrhenius's law with an assumed, and not calculated, attempt frequency of 10¹³ per second. It leaves out getting away on the far side, and the atom's leaving by easier ways.", "at_100_C": {"r²SCAN+rVV10": -26.7, "HSE06+rVV10": -29.1, "rev-vdW-DF2": -26.8, "RPBE": -26.6, "spread_in_decades": 2.6}, "at_400_C": {"r²SCAN+rVV10": -9.0, "HSE06+rVV10": -10.4, "rev-vdW-DF2": -9.1, "RPBE": -8.9, "spread_in_decades": 1.4}}, "landing_from_above": {"height_A": 1.17, "nearest_neighbours_A": {"C": [1.88, 1.91, 1.93, 2.02]}, "guest_hirshfeld_moment_muB": 0.0, "guest_bader_charge_e": 0.71, "sheet_bonds_opened": ["C–C from 1.47 to 2.56 Å", "C–C from 1.47 to 2.79 Å"], "largest_move_of_a_sheet_atom_A": 1.93, "cell_moment_muB": {"r²SCAN+rVV10": 0.0, "HSE06+rVV10": 0.0, "rev-vdW-DF2": 0.0, "RPBE": 0.0}, "work_function_of_the_upper_face_eV": 4.28}, "top_of_the_path": {"height_A": -0.66, "nearest_neighbours_A": {"C": [1.88, 1.89, 2.08, 2.09]}, "guest_hirshfeld_moment_muB": 1.13, "guest_bader_charge_e": 0.79, "sheet_bonds_opened": ["C–C from 1.47 to 3.33 Å", "C–C from 1.47 to 3.30 Å"], "largest_move_of_a_sheet_atom_A": 2.63, "cell_moment_muB": {"r²SCAN+rVV10": 2.0, "HSE06+rVV10": 2.0, "rev-vdW-DF2": 2.0, "RPBE": 2.0}, "work_function_of_the_upper_face_eV": 4.62, "energy_of_bending_the_sheet_alone_eV": 8.3}, "path": {"about": "From above to below, in r²SCAN+rVV10, without the finer mesh. Energies count from the landing from above, and the images' include the smearing's entropy.", "steps": [{"minimum_eV": 0.0, "height_A": 1.17, "nearest_neighbours_A": {"C": [1.88, 1.91, 1.93, 2.02]}}, {"hop": "climbed", "top_eV": 1.76, "images_height_A": [1.17, 1.15, 1.49, 1.65, 2.01, 1.7, 1.95, 1.66], "images_eV": [0.0, 0.14, 1.76, 1.3, 1.17, 0.58, 0.63, 0.43], "images_cell_moment_muB": [0.0, 0.0, 0.0, 0.0, 2.0, 2.0, 2.0, 2.0]}, {"minimum_eV": 0.43, "height_A": 1.66, "nearest_neighbours_A": {"C": [2.01, 2.21, 2.21, 2.21, 2.34, 2.35]}}, {"hop": "a copy of another by symmetry", "top_eV": 2.25, "images_height_A": [1.66, 1.96, 1.93, 2.08, 1.64, 1.54, 1.27, 0.98, 0.88], "images_eV": [0.43, 0.68, 0.68, 0.88, 1.3, 1.8, 2.25, 2.05, 2.0], "images_cell_moment_muB": [2.0, 2.0, 2.0, 2.0, 0.0, 0.0, 0.0, 0.0, 0.0]}, {"minimum_eV": 2.0, "height_A": 0.88, "nearest_neighbours_A": {"C": [1.9, 1.91, 1.91, 2.27, 2.39, 2.4]}}, {"hop": "a copy of another by symmetry", "top_eV": 2.93, "images_height_A": [0.88, -0.66, -1.17, -1.18, -1.17], "images_eV": [2.0, 2.93, 0.0, 0.13, 0.0], "images_cell_moment_muB": [0.0, 2.0, 0.0, 0.0, 0.0], "its_dips_relaxed": [{"minimum_eV": 0.0, "height_A": -1.17, "nearest_neighbours_A": {"C": [1.88, 1.91, 1.92, 2.02]}}]}, {"minimum_eV": 0.0, "height_A": -1.17, "nearest_neighbours_A": {"C": [1.88, 1.91, 1.93, 2.02]}}], "crosses_this_far_from_the_axis_A": 0.5, "higher_paths_tops_eV": [4.12]}, "structures": {"about": "Cartesian positions in Å, from r²SCAN+rVV10, of the guest and of 24 of the sheet's atoms about its way.", "cell": [[14.728, 0.0, 0.0], [-7.364, 12.755, 0.0], [0.0, 0.0, 14.0]], "empty": ["C -0.31 -0.54 -0.22", "C 0.31 0.54 0.22", "C -1.68 2.41 0.21", "C -0.36 1.84 0.38", "C -1.77 3.87 0.25", "C 1.77 -3.87 -0.25", "C 0.36 -1.84 -0.38", "C 1.68 -2.41 -0.21", "C 1.77 0.61 0.38", "C 2.93 -0.25 0.21", "C 0.72 2.67 0.61", "C 1.95 1.96 0.61", "C 0.66 4.04 0.56", "C 2.92 -1.69 0.00", "C 4.24 0.40 0.25", "C 3.17 2.60 0.56", "C -4.24 -0.40 -0.25", "C -3.17 -2.60 -0.55", "C -2.93 0.25 -0.21", "C -1.77 -0.61 -0.38", "C -2.92 1.69 0.00", "C -0.66 -4.04 -0.55", "C -1.95 -1.96 -0.61", "C -0.72 -2.67 -0.61"], "landing_from_above": ["Ru 0.89 -0.52 1.77", "C -0.93 -0.06 1.34", "C -0.40 1.02 1.94", "C -1.80 2.52 0.49", "C -0.52 2.05 0.93", "C -1.81 3.90 0.12", "C 1.86 -3.94 0.03", "C 0.58 -1.96 0.55", "C 1.84 -2.55 0.30", "C 1.96 0.45 0.57", "C 3.11 -0.34 0.29", "C 0.67 2.59 0.38", "C 1.89 1.83 0.31", "C 0.64 3.93 -0.02", "C 3.07 -1.78 0.26", "C 4.33 0.35 0.04", "C 3.10 2.49 -0.04", "C -4.29 -0.37 0.04", "C -3.07 -2.53 -0.15", "C -3.09 0.31 0.36", "C -1.95 -0.52 0.57", "C -3.03 1.75 0.41", "C -0.60 -3.95 -0.14", "C -1.88 -1.87 0.17", "C -0.63 -2.56 0.17"], "top_of_the_path": ["Ru 0.44 -0.28 -1.31", "C -1.45 0.06 -2.10", "C -0.78 1.24 -2.07", "C -1.80 2.50 -0.33", "C -0.55 1.98 -0.88", "C -1.80 3.89 -0.04", "C 1.87 -3.93 0.08", "C 0.61 -1.91 -0.38", "C 1.86 -2.53 -0.10", "C 1.95 0.42 -0.42", "C 3.11 -0.35 -0.13", "C 0.70 2.57 -0.42", "C 1.91 1.84 -0.29", "C 0.66 3.92 -0.05", "C 3.08 -1.78 -0.05", "C 4.33 0.35 0.05", "C 3.12 2.50 0.00", "C -4.26 -0.38 -0.05", "C -3.06 -2.54 -0.05", "C -3.05 0.31 -0.33", "C -1.97 -0.51 -0.87", "C -3.01 1.74 -0.25", "C -0.60 -3.96 0.03", "C -1.87 -1.89 -0.41", "C -0.63 -2.58 -0.26"]}, "run_times": ["relaxation with r²SCAN+rVV10 in our DFT code (2 atoms): 4 s on 8 vCPUs (AMD EPYC).", "starting structures, relaxed by the learned potential PET-MAD-S 1.6 (72 atoms): 119 s on 4 vCPUs (AMD EPYC).", "r²SCAN+rVV10 relaxations in our DFT code, with searches for lower electronic states, 21 runs (72 to 73 atoms): 77 to 494 s each on 16 vCPUs (AMD EPYC).", "a search for resting places and paths, by the learned potential PET-MAD-S 1.6 (73 atoms): 1,131 s on 8 vCPUs (Intel Xeon).", "r²SCAN+rVV10 climbing elastic band in our DFT code, with a search for lower electronic states at its top, 7 runs (73 atoms): 393 to 1,993 s each on 16 vCPUs (AMD EPYC).", "single points in our DFT code, with searches for lower electronic states, by r²SCAN+rVV10, rev-vdW-DF2, RPBE, 4 runs (1 to 73 atoms): 30 to 443 s each on 16 vCPUs (AMD EPYC).", "HSE06+rVV10 single point in our DFT code, started from r²SCAN+rVV10's, with searches for lower electronic states, 3 runs (1 to 73 atoms): 26 to 32 s each on one H200.", "single points in our DFT code, with searches for lower electronic states, by r²SCAN+rVV10 (72 atoms): 88 s on 16 vCPUs (AMD EPYC).", "HSE06+rVV10 single point in our DFT code, started from r²SCAN+rVV10's, with searches for lower electronic states (72 atoms): 33 s on one H100.", "r²SCAN+rVV10 relaxation of the solid metal in our DFT code (2 atoms): 10 s on 8 vCPUs (AMD EPYC)."]}